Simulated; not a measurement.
{"formula": "Ti3Ir", "space_group": "Pm-3n", "property": "sound speeds, the Debye temperature, and rough estimates of the thermal conductivity", "method": {"name": "Christoffel's equation for sound, starting from the crystal as relaxed in RPBE", "program": "dft", "in_general": "The elastic constants, from strained cells in the ground state's own method, give the speeds and the Debye temperature. Cahill's model gives the conductivity of a glass, and Slack's formula a rough one for the crystal, with no scattering calculated and the anharmonicity guessed from Poisson's ratio. In our test on 51 measured crystals, with r²SCAN's elastic constants, Slack's was typically off by a factor of 2.6, either way. The ground state's own program gives the stresses. Our own scripts fit the elastic constants to them, and apply the published formulas."}, "values": {"longitudinal_sound_speed_of_a_polycrystal_in_km/s": null, "shear_sound_speed_of_a_polycrystal_in_km/s": null, "Debye_mean_of_the_sound_speeds_in_km/s": null, "highest_sound_speed_in_any_direction_in_km/s": null, "lowest_sound_speed_in_any_direction_in_km/s": null, "acoustic_impedance_of_a_polycrystal_in_MRayl": null, "Debye_temperature_from_the_elastic_constants_in_K": null, "least_lattice_thermal_conductivity_at_300_K_by_Cahill's_model_in_W/(m_K)": null, "lattice_thermal_conductivity_at_300_K_by_Slack's_formula_in_W/(m_K)": null}, "structure": {"cell": {"a": 5.053}, "sites": [["Ti", "6c", 0.25, 0, 0.5], ["Ir", "2a", 0, 0, 0]], "relaxed_in": "RPBE", "starting_structure": "a measured one from the Crystallography Open Database"}, "notes_on_the_results": {"notes": ["Sound, from the elastic constants by the DFT code's RPBE: not settled. Two cells with opposite strains lie on average 1.08 meV per atom lower than they would if their stress were linear in the strain, so the stresses give no reliable elastic constants. That happens where a strain of that size tips the atoms towards another arrangement."]}, "run_times": {"this_calculation": ["RPBE relaxation in a fixed cell for the elastic constants, 3 runs (8 atoms, 14×14×14 k-mesh): from 3 s (1 step) to 1.8 min (6 steps) on 16 vCPUs, summing to 2.4 min.", "RPBE single point for the elastic constants (8 atoms, 14×14×14 k-mesh): 8 s on 4 vCPUs (AMD EPYC).", "Together these used 39 vCPU-minutes."]}}